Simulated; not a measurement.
{"formula": "Pd3Te2Se6", "space_group": "R-3", "property": "electric field gradients and quadrupole couplings", "method": {"name": "r²SCAN", "program": "dft", "known_error": "In our tests on 74 crystals, 83 quadrupole couplings of various elements lay typically 10% from the measured ones, and within 25% four times in five, though small ones can be far off."}, "notes": ["The gradients are for atoms at rest. Vzz is the tensor's principal value of largest size.", "Spin–orbit coupling is left out, which can move the gradients at and beside Te. In our tests it moved some heavy elements' by next to nothing, and Bi's in Bi₂Se₃ by over half."], "caution": "Some of these results are doubtful; see the notes after them.", "values": {"sites": {"Pd": {"Vzz_1e21_V_per_m2": null}, "Te": {"Vzz_1e21_V_per_m2": 29.9, "asymmetry": 0.0}, "Se": {"Vzz_1e21_V_per_m2": 36.1, "asymmetry": 0.81, "Vzz_axis": "towards a neighbouring Se"}}}, "structure": {"cell": {"a": 9.139, "c": 10.695}, "sites": [["Pd", "9d", 0.5, 0, 0.5], ["Te", "6c", 0, 0, 0.1292], ["Se", "18f", 0.0257, 0.2712, 0.3685]], "relaxed_in": "r²SCAN", "starting_structure": "a calculated one, made by putting other elements into a structure from the Materials Project or the Crystallography Open Database and relaxing it with the learned potential PET-OMat"}, "ground_state": {"method": "r²SCAN", "program": "dft", "energy_above_hull_meV_per_atom": 64, "magnetic_order": "none"}, "notes_on_the_results": {"notes": ["In 10²¹ V/m², Vzz comes out as +1.62 (asymmetry 0.97) at Pd. That isn't given as a value, since it's what is left of large parts that cancel, on which our codes have disagreed.", "By Löwdin's projections, Se's p orbital along the axis of Vzz holds 1.09 electrons, and the two across it 1.57 each on average. These counts move charge from anions to cations, so they compare only between sites with like neighbours, and to about 0.03 electron. In our tests such counts followed large changes of a gradient, but not always those of about 10%.", "At Te, a coarser mesh of k-points may change the gradient by up to a quarter, or by 0.04 × 10²¹ V/m² where it is small.", "Where the asymmetry is near 1, Vzz's sign and axis say little."]}, "run_times": {"this_property": ["r²SCAN single point with electric field gradients, 2 runs (11 atoms): 11 s (432 k-points) and 19 s (686 k-points) on 16 vCPUs (AMD EPYC).", "r²SCAN single point (11 atoms, 432 k-points): 17 s on 16 vCPUs (AMD EPYC).", "Together these used 13 vCPU-minutes."]}}